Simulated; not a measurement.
{"material": "amorphous SiO₂/largely crystalline HfO₂ with an oxide layer of 75% Ti and 25% Ta", "family": "dipole layers between amorphous silica and largely crystalline hafnia", "design": {"dopant": "Ti", "codopant": "Ta", "share": 25}, "added_cations_1e14_per_cm2": {"Ta": 1.81, "Ti": 5.44}, "method": "Learned potentials made this structure. NEP89 quenched the two films, and PET-MAD relaxed them, and then, with every mass set to 25 u, melted the middle of the stack at 5000 K, held it at 3200 K for 4.5 ps, cooled it to 1400 K in 9 ps and then to 100 K, and relaxed it. r²SCAN at 500 eV (PAW, Γ point, dipole correction) then relaxed it for up to 12 steps, towards 0.12 eV/Å. Atoms tagged 0 stayed where the potentials put them, and those tagged 2 moved as one body. The undoped stacks' and crystalline oxides' values were calculated beforehand in the DFT code, with the same PAW files. A threshold shift is the vacuum step of a blank, which is the same stack with a layer of HfO₂, less this stack's.", "check_against_measurements": "This method missed its check: for six elements, differences between mean shifts were 0.32 V off, where 0.25 was allowed and predicting no change gives 0.44. That supports a large change's direction, and not its size. The other quantities are unchecked. Measured with Ti alone, in other stacks: about +0.25 V for 1 nm of its oxide (Maeng et al., Applied Physics Letters 96, 082905, 2010).", "limits": "There is no silicon channel, gate metal or fixed charge, and the layer was put at the interface by hand. The potentials have no explicit long-range electrostatics. PET-MAD's energies favour large dipoles more than r²SCAN's do, so it probably exaggerates differences between layers. The slab's free faces can set its gap. The melt's height is fixed by an assumed volume for each oxide, which the added thickness mostly repeats.", "note": "This is one small glass. Its step scatters from glass to glass by 0.6 to 1.2 V, depending on the layer, so only the mean of many is a prediction. A state's shares are as the DFT code divides it among the atoms, and another division would give other shares.", "zero_of_the_shifts": "The blank only adds HfO₂ to HfO₂, which should shift nothing, yet its vacuum step lies 0.26 ± 0.05 V from that of the stack with no layer, for an unknown cause. So the zero of these shifts is unsure by about that much, and those from the blank were mostly more negative than the measured ones.", "threshold_shift_of_all_cells_V": {"mean": -0.002, "standard_error": 0.066, "cells": 128, "mean_from_the_stack_with_no_layer": 0.263}, "r2SCAN": {"vacuum_step_hafnia_less_silica_eV": -2.501, "slab_gap_eV": 2.24, "highest_filled_state_shares": {"O": 0.96, "Si": 0.03, "Hf": 0.0, "Ti": 0.01, "Ta": 0.0}, "lowest_empty_state_shares": {"O": 0.19, "Si": 0.0, "Hf": 0.01, "Ti": 0.76, "Ta": 0.03}, "threshold_shift_V": 1.224, "largest_force_left_eV_per_angstrom": 0.095, "dopants": {"Ta": {"effective_coordination_number": 5.08, "oxygen_bond_angstrom": 1.933, "share_of_its_oxygens_on_Si": 0.2, "share_of_its_oxygens_on_Hf": 0.6}, "Ti": {"effective_coordination_number": 4.51, "oxygen_bond_angstrom": 1.878, "share_of_its_oxygens_on_Si": 0.48, "share_of_its_oxygens_on_Hf": 0.44}}, "Si_O_Si_bridges": 40, "oxygens_on_one_Si": 16, "O_O_bonds": 0}, "structure_from_the_learned_potentials": {"cell_angstrom": [10.5, 10.5, 29.0], "elements": "O O O O O O Si O Si Si Si O O O O O Si Si Si O O O O O O Si Si Si O O O Si O O O O Si O O O O Si O O O O Si Si O O Si Si O O Si O O O O O Si Si Si Si O O O Si O O O Si O O Hf O O Hf Hf Hf O O O Hf O O O O Hf O O O Hf O O Hf O O O O Hf O Hf O O Hf O O O O O O Hf Hf Hf O Hf Hf O O O Hf Hf O Hf O O O Hf O Hf O O O O O O O O Hf Hf O O Hf O O Ti O O Ti Ti O O O Ti Ti O O O O O O Ta O O O Ta O Ti", "tags": "0100011001001011101011011001110111101000011011110111000011000001101010102222111211211221221221212221112212222111221111111222111212112121212222111111111111111111111111111", "positions_angstrom": [[2.609, 7.785, 8.186], [0.123, 9.58, 16.714], [5.663, 5.964, 8.403], [4.306, 8.141, 6.238], [8.296, 1.01, 6.075], [7.032, 9.903, 10.048], [8.312, 3.45, 11.012], [8.242, 5.737, 7.398], [5.286, 4.387, 8.337], [0.264, 4.647, 11.654], [10.488, 8.053, 6.352], [6.395, 3.799, 7.328], [0.319, 2.024, 16.457], [2.153, 3.563, 5.618], [5.378, 3.74, 9.769], [1.215, 9.82, 9.364], [3.402, 4.525, 12.426], [8.825, 5.439, 5.912], [1.251, 8.169, 9.124], [3.838, 4.085, 7.675], [5.06, 1.152, 10.276], [1.472, 6.596, 13.747], [0.274, 1.742, 5.908], [7.011, 2.501, 11.378], [5.413, 0.074, 14.987], [6.728, 1.001, 6.405], [0.624, 3.317, 6.152], [4.806, 7.196, 12.515], [7.851, 7.018, 9.596], [7.682, 4.926, 11.21], [6.477, 1.127, 8.033], [5.849, 0.177, 9.204], [3.447, 4.767, 14.037], [8.926, 3.175, 9.506], [4.944, 7.153, 17.087], [6.797, 8.0, 7.422], [0.056, 3.343, 9.187], [1.538, 8.068, 5.834], [9.853, 0.628, 8.102], [2.889, 5.972, 6.163], [6.051, 10.086, 5.981], [2.198, 5.554, 14.761], [0.767, 1.967, 9.725], [4.785, 4.361, 5.258], [3.396, 0.468, 13.438], [1.791, 4.33, 12.169], [4.166, 1.116, 14.701], [0.116, 0.484, 9.513], [9.567, 6.902, 5.614], [0.478, 4.637, 10.047], [2.862, 9.395, 13.448], [8.226, 9.856, 11.181], [9.976, 4.324, 5.582], [4.895, 9.647, 8.303], [7.15, 6.618, 8.215], [6.222, 2.207, 5.421], [1.052, 7.566, 10.607], [9.955, 6.015, 12.091], [7.487, 4.775, 5.149], [0.604, 3.731, 7.706], [3.409, 4.463, 6.141], [5.507, 8.925, 6.984], [6.265, 3.812, 5.707], [5.424, 2.62, 10.907], [1.413, 9.23, 12.768], [0.049, 7.833, 8.004], [9.658, 3.435, 11.992], [2.859, 7.511, 6.603], [9.476, 0.255, 10.671], [9.984, 9.557, 6.003], [7.5, 10.372, 12.582], [9.77, 0.587, 6.496], [8.9, 3.542, 21.837], [1.907, 8.793, 21.844], [7.151, 10.206, 22.322], [3.651, 1.147, 23.851], [8.855, 1.458, 17.959], [5.25, 8.548, 19.781], [1.997, 3.178, 19.769], [5.402, 2.294, 23.425], [0.189, 2.085, 19.712], [5.086, 2.495, 14.718], [3.656, 8.838, 23.802], [8.751, 8.71, 19.704], [7.591, 2.985, 16.067], [1.904, 6.071, 22.034], [7.153, 6.397, 23.846], [1.717, 4.284, 18.048], [7.152, 4.956, 22.321], [1.903, 3.543, 21.84], [8.392, 0.363, 15.333], [5.406, 3.54, 21.838], [3.652, 10.206, 22.326], [7.23, 4.652, 20.221], [8.902, 8.79, 21.84], [9.123, 8.357, 15.98], [0.154, 6.397, 23.849], [5.401, 0.819, 22.037], [7.153, 1.148, 23.847], [1.37, 4.232, 15.35], [0.497, 0.498, 18.198], [2.292, 9.819, 17.975], [8.902, 2.294, 23.422], [3.654, 3.588, 23.796], [8.155, 9.422, 17.876], [1.905, 7.542, 23.426], [1.903, 0.82, 22.036], [0.152, 1.148, 23.849], [3.654, 6.395, 23.847], [3.71, 9.962, 20.217], [2.68, 6.364, 16.103], [3.65, 4.545, 19.923], [0.153, 10.207, 22.325], [3.653, 4.956, 22.32], [0.267, 5.78, 18.296], [7.204, 2.134, 19.835], [5.485, 3.339, 19.675], [3.571, 5.793, 18.089], [5.659, 2.093, 17.782], [6.966, 7.469, 19.647], [1.899, 6.965, 18.402], [5.403, 7.543, 23.422], [1.903, 2.293, 23.424], [0.152, 8.839, 23.8], [7.498, 5.874, 18.572], [7.111, 10.003, 20.194], [3.816, 3.919, 16.796], [8.902, 0.818, 22.034], [1.78, 8.273, 16.65], [5.401, 8.791, 21.838], [7.015, 0.576, 18.472], [5.232, 10.014, 18.221], [5.403, 6.068, 22.032], [10.358, 9.928, 19.812], [7.15, 8.839, 23.797], [6.133, 5.064, 15.435], [7.153, 3.59, 23.798], [9.357, 6.906, 19.161], [0.15, 3.59, 23.796], [0.152, 4.958, 22.322], [8.903, 7.543, 23.425], [8.904, 6.07, 22.035], [4.215, 7.01, 19.532], [9.017, 3.188, 19.761], [7.165, 8.461, 14.971], [2.166, 1.75, 18.23], [8.985, 1.898, 16.174], [9.014, 4.47, 18.18], [0.023, 7.012, 16.631], [7.976, 6.711, 11.326], [2.046, 2.954, 16.467], [2.723, 8.975, 15.034], [4.992, 7.046, 14.137], [0.241, 4.652, 20.17], [3.654, 0.451, 18.727], [7.039, 10.157, 14.295], [3.045, 1.518, 15.806], [4.047, 5.913, 11.838], [4.317, 3.219, 11.982], [9.792, 8.165, 14.17], [8.899, 8.413, 11.602], [5.803, 4.722, 18.108], [5.626, 3.437, 16.258], [6.323, 7.294, 11.948], [3.939, 8.571, 12.506], [7.76, 6.796, 16.721], [6.051, 6.924, 15.661], [3.892, 2.026, 19.86], [0.361, 7.728, 12.611]]}, "structure_after_r2SCAN": {"cell_angstrom": [10.5, 10.5, 29.0], "elements": "O O O O O O Si O Si Si Si O O O O O Si Si Si O O O O O O Si Si Si O O O Si O O O O Si O O O O Si O O O O Si Si O O Si Si O O Si O O O O O Si Si Si Si O O O Si O O O Si O O Hf O O Hf Hf Hf O O O Hf O O O O Hf O O O Hf O O Hf O O O O Hf O Hf O O Hf O O O O O O Hf Hf Hf O Hf Hf O O O Hf Hf O Hf O O O Hf O Hf O O O O O O O O Hf Hf O O Hf O O Ti O O Ti Ti O O O Ti Ti O O O O O O Ta O O O Ta O Ti", "tags": "0100011001001011101011011001110111101000011011110111000011000001101010102222111211211221221221212221112212222111221111111222111212112121212222111111111111111111111111111", "positions_angstrom": [[2.609, 7.785, 8.186], [0.56, 9.464, 16.465], [5.663, 5.964, 8.403], [4.306, 8.141, 6.238], [8.296, 1.01, 6.075], [7.12, 9.849, 9.966], [8.408, 3.396, 10.998], [8.242, 5.737, 7.398], [5.286, 4.387, 8.337], [0.368, 4.581, 11.645], [10.488, 8.053, 6.352], [6.395, 3.799, 7.328], [0.772, 1.906, 16.233], [2.153, 3.563, 5.618], [5.434, 3.693, 9.748], [1.239, 9.806, 9.346], [3.53, 4.392, 12.327], [8.825, 5.439, 5.912], [1.268, 8.176, 9.079], [3.838, 4.085, 7.675], [5.147, 1.078, 10.28], [1.782, 6.57, 13.626], [0.274, 1.742, 5.908], [7.101, 2.465, 11.358], [5.676, -0.093, 14.895], [6.728, 1.001, 6.405], [0.624, 3.317, 6.152], [5.006, 7.028, 12.396], [7.921, 7.007, 9.556], [7.831, 4.887, 11.166], [6.477, 1.127, 8.033], [5.901, 0.133, 9.181], [3.63, 4.596, 13.932], [8.999, 3.114, 9.493], [5.446, 6.933, 16.917], [6.797, 8.0, 7.422], [0.114, 3.317, 9.177], [1.538, 8.068, 5.834], [9.853, 0.628, 8.102], [2.889, 5.972, 6.163], [6.051, 10.086, 5.981], [2.459, 5.504, 14.633], [0.857, 1.952, 9.691], [4.785, 4.361, 5.258], [3.838, 0.332, 13.122], [1.906, 4.242, 12.113], [4.545, 1.006, 14.401], [0.166, 0.492, 9.481], [9.567, 6.902, 5.614], [0.536, 4.609, 10.039], [3.175, 9.315, 13.209], [8.325, 9.81, 11.076], [9.976, 4.324, 5.582], [4.895, 9.647, 8.303], [7.15, 6.618, 8.215], [6.222, 2.207, 5.421], [1.128, 7.525, 10.554], [10.123, 5.964, 12.113], [7.487, 4.775, 5.149], [0.604, 3.731, 7.706], [3.409, 4.463, 6.141], [5.507, 8.925, 6.984], [6.265, 3.812, 5.707], [5.526, 2.549, 10.858], [1.696, 9.205, 12.6], [0.049, 7.833, 8.004], [9.759, 3.374, 11.978], [2.859, 7.511, 6.603], [9.545, 0.285, 10.652], [9.984, 9.557, 6.003], [7.614, 10.329, 12.486], [9.77, 0.587, 6.496], [9.436, 3.301, 21.526], [2.443, 8.552, 21.533], [7.686, 9.965, 22.011], [4.186, 0.906, 23.54], [9.362, 1.266, 17.716], [5.759, 8.324, 19.468], [2.512, 2.985, 19.48], [5.938, 2.053, 23.114], [0.727, 1.877, 19.425], [5.563, 2.311, 14.444], [4.192, 8.597, 23.491], [9.272, 8.493, 19.41], [8.05, 2.834, 15.872], [2.439, 5.83, 21.723], [7.689, 6.156, 23.535], [2.249, 4.153, 17.829], [7.688, 4.715, 22.01], [2.439, 3.302, 21.529], [8.708, 0.205, 15.224], [5.941, 3.299, 21.527], [4.187, 9.965, 22.015], [7.766, 4.429, 19.913], [9.438, 8.55, 21.529], [9.502, 8.23, 15.783], [0.689, 6.156, 23.538], [5.936, 0.578, 21.726], [7.688, 0.907, 23.536], [1.568, 4.29, 15.341], [1.014, 0.354, 17.917], [2.8, 9.688, 17.691], [9.437, 2.053, 23.111], [4.189, 3.348, 23.485], [8.626, 9.202, 17.594], [2.44, 7.301, 23.115], [2.438, 0.58, 21.725], [0.687, 0.908, 23.538], [4.19, 6.154, 23.536], [4.253, 9.766, 19.91], [3.12, 6.297, 15.904], [4.186, 4.334, 19.646], [0.688, 9.966, 22.014], [4.188, 4.715, 22.01], [0.741, 5.588, 17.911], [7.701, 1.922, 19.522], [6.002, 3.121, 19.371], [3.994, 5.652, 17.878], [6.066, 1.85, 17.502], [7.468, 7.251, 19.333], [2.325, 6.808, 18.177], [5.939, 7.302, 23.111], [2.438, 2.052, 23.113], [0.687, 8.598, 23.489], [8.012, 5.659, 18.262], [7.641, 9.794, 19.888], [4.282, 3.775, 16.532], [9.438, 0.577, 21.723], [2.21, 8.174, 16.399], [5.936, 8.55, 21.527], [7.512, 0.371, 18.17], [5.746, 9.787, 17.928], [5.939, 5.827, 21.721], [10.867, 9.715, 19.499], [7.686, 8.598, 23.486], [6.563, 4.876, 15.101], [7.688, 3.349, 23.488], [9.854, 6.682, 18.856], [0.685, 3.349, 23.485], [0.688, 4.717, 22.011], [9.439, 7.302, 23.114], [9.439, 5.829, 21.724], [4.648, 6.824, 19.336], [9.539, 2.983, 19.444], [7.49, 8.308, 14.788], [2.707, 1.62, 17.889], [9.439, 1.749, 15.933], [9.529, 4.254, 17.858], [0.464, 6.911, 16.349], [8.176, 6.665, 11.26], [2.466, 2.885, 16.21], [3.1, 8.925, 14.8], [5.211, 6.883, 14.02], [0.73, 4.428, 19.865], [4.203, 0.292, 18.431], [7.308, 10.026, 14.201], [3.346, 1.525, 15.354], [4.228, 5.753, 11.734], [4.397, 3.066, 11.932], [10.081, 8.168, 13.954], [9.034, 8.393, 11.476], [6.356, 4.463, 17.802], [6.08, 3.277, 15.989], [6.529, 7.183, 11.891], [4.163, 8.394, 12.286], [8.211, 6.572, 16.418], [6.444, 6.732, 15.408], [4.39, 1.818, 19.601], [0.64, 7.688, 12.458]]}, "run_times": ["melt and quench of 2 cells with the learned potential PET-MAD, 64 runs (169 atoms): 2,321 to 8,262 s each on 4 vCPUs (AMD EPYC, Intel Xeon).", "r²SCAN relaxation, 128 runs (169 atoms): 108 to 1,834 s each on 16 vCPUs (AMD EPYC, Intel Xeon).", "HSE06 single point, 4 runs (169 atoms): 456 to 996 s each on 16 vCPUs (AMD EPYC, Intel Xeon)."]}